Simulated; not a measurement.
{"formula": "La3Se4", "space_group": "I-43d", "property": "orbital make-up of the electronic states", "method": {"name": "r²SCAN+rVV10, with Löwdin's projections of the states", "program": "our DFT code", "known_error": "In our tests on 61 crystals, our DFT code and VASP agreed within 0.05 eV on a centre and 1 point on a share nine times in ten, but another choice of orbitals often changes a share by 10 to 60% of itself, and typically moves a centre by 0.1 eV, or by 0.3 for an early metal's d and 0.7 for a metal's p."}, "notes": ["Our DFT code projects the states on free atoms' orbitals, made orthogonal by Löwdin's method, and our own script averages over energy, so counts and shares are approximate.", "A shell's centre is the mean energy of the middle 80% of its filled states, over all its element's atoms, and its marks are the means around their 10% and 90% points. Its count includes its share of the bonds, so a formally empty shell has one too.", "Energies are from the Fermi level, and states are counted down to −12 eV, or −17 for La 5d and Se 4p. A shell may have gaps between its marks, so its centre is a mean and needn't be a level. Weight in a distant band can pull a mark far out, and the centre too.", "Densities of states are of both spins, and are converged to about 5%, except beside narrow peaks and in dips. Those at the Fermi level are averaged over about 0.1 eV, so beside a steep edge they take in its tail.", "The rest of the states lies in shells that aren't named, such as most elements' outer s, or in no orbital, as between the atoms. Most metals' empty p shells aren't projected on, so their neighbours' counts and shares take in part of that weight.", "The d shell of La is wide enough to take in part of the neighbours' states, so its weight in the filled states and at the Fermi level can be too high.", "The f shell of La is empty in the free atom, so its count is mixed in from other states, and its weight in the filled states and at the Fermi level depends much on the projection.", "These states are calculated without spin–orbit coupling, which would split Se 4p."], "values": {"filled_shells": {"La 5d": {"electrons_per_atom": 1.9, "centre_eV": null, "lower_mark_eV": null, "upper_mark_eV": -1.0}, "La 4f": {"electrons_per_atom": 0.2, "centre_eV": -2.79, "lower_mark_eV": -5.0, "upper_mark_eV": 0.0}, "Se 4p": {"electrons_per_atom": 4.5, "centre_eV": -4.3, "lower_mark_eV": -5.6, "upper_mark_eV": -3.0}}, "states_at_the_fermi_level_per_eV_per_atom": 0.94, "mean_states_per_eV_per_atom_in_ranges_from_the_fermi_level": {"−1.5 to 0 eV": 0.097, "−0.3 to 0 eV": 0.46, "0 to 0.3 eV": 1.19, "0 to 1.5 eV": 3.67}, "shares_at_the_fermi_level_percent": {"La 5d": 66, "La 4f": 21, "Se 4p": 7, "the rest": 7}, "states_at_the_fermi_level_per_eV_per_atom_of_its_element": {"La 5d": 1.44, "La 4f": 0.46, "Se 4p": 0.11}}, "structure": {"cell": {"a": 9.057}, "sites": [["La", "12a", 0.375, 0, 0.25], ["Se", "16c", 0.0752, 0.0752, 0.0752]], "relaxed_in": "r²SCAN+rVV10", "starting_structure": "a measured one from the Crystallography Open Database"}, "ground_state": {"method": "r²SCAN+rVV10", "program": "our DFT code", "energy_above_hull_meV_per_atom": 6, "magnetic_order": "none"}, "notes_on_the_results": {"notes": ["Part of La 5d lies far down, among the s bands, which pull its lower mark down to −11.5 eV, and can pull its centre too, which comes out at −4.61 eV, so neither is given as a value.", "Within 1.5 eV of the Fermi level the density of states, per eV and atom and averaged over about 0.1 eV, is highest (13.77) at +1.35 eV. Unaveraged, it is under 0.002, as in a gap or a very light band, from about −2.58 to −0.48 eV."]}, "run_times": {"this_property": ["Our DFT code, r²SCAN+rVV10 single point with density of states (14 atoms, 6×6×6 k-mesh, 10×10×10 k-mesh for the density of states): 31 s on 16 vCPUs (AMD EPYC)."]}}